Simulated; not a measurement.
{"film": "amorphous In–Ga–Zn oxide (In:Ga:Zn = 4:2:3)", "defect": "none", "method": "Plane-wave PAW DFT in VASP 6.6.1, with the potentials In_d, Ga_d_GW, Zn, O and H, at 450 eV, in a periodic amorphous cell of about 72 metal atoms, made self-consistent at the one k-point (¼, ¼, ¼). Each run begins with a rough one in PBEsol, which in a charged cell gives a BRMIX warning, as it starts from neutral atoms. Every run is a single point at a structure that r²SCAN relaxed in our DFT code, in a cell that a learned potential had quenched. r²SCAN and LAK are meta-GGAs, and HSE06 is a screened hybrid. A shift is a core electron's binding energy, as XPS sees it, less its element's mean in the perfect cell. An initial-state shift has no hole, and is that of the depth of r²SCAN's 1s level, for the metals too. A shift with the hole comes from the cost in total energy of taking an electron from one atom's O 1s, In 3d, Ga 2p or Zn 2p shell and out of the cell, while the valence electrons relax, without spin, and the atoms and the other core electrons are held. That cost less the 1s level's depth is set against its mean over eight O, or two atoms of that metal, drawn at random from the perfect cell, and the difference is added to the initial-state shift. So a cell's drawn atoms of one element have the same mean shift in every method, and the methods' agreement on the metals is partly by construction. The crystals were relaxed in r²SCAN in VASP, and then run likewise. In, Ga and Zn count as bonded to O within 2.65, 2.35 and 2.5 Å, and to H within 2.45, 2.2 and 2.25, and H to O within 1.3.", "film's_making": "The film is modelled by 6 cubic, periodic and stoichiometric cells of 168 atoms, with no surface and no hydrogen of their own. A learned potential cooled each from a melt, at 10 K/ps from 1,900 to 700 K, at no pressure. 2 more of this film's cells were dropped for beginning to crystallise. r²SCAN relaxed the cells to zero pressure, though a cube keeps a shear stress of about 1 GPa, and aged them: it put a vacancy (neutral, and +2) or a proton at each O, or a hydride beside each metal atom, relaxed, undid that and relaxed again, and kept any form that was over 0.04 eV lower with no O–O or metal–metal bond. A wider search can still find lower ones. A sputtered or ALD film isn't made so, and its structure may differ.", "known_errors": "An initial-state shift can have the wrong sign beside a defect: in our first 450 or so defects, r²SCAN's hole added 0.4 to 1.0 eV at a hydroxyl, and took 0.3 to 1.0 eV from a metal with trapped electrons, 0.2 ± 0.1 from a hydride's metal and 0.1 ± 0.2 from an O beside a vacancy. Beside a charged defect that was alone, with no free carriers, the shifts would be roughly 0.2 eV higher for each positive charge and lower for each negative one, which can be 100% of them, and that isn't added. The few drawn atoms leave the zero of the shifts with a hole unsure by about 0.04 eV, or 8% of a shift of 0.5 eV. In five defects' cells, a cutoff of 600 eV or four k-points moved r²SCAN's shifts by at most 0.01 eV, or 2% of their mean size. Between gases, such shifts were within about 5% of those of PySCF with all electrons, though each metal had only two or three gases. No larger cell was tried, and no second code has repeated a film.", "lab_check": "Against hydroxyls' measured O 1s shifts in eight crystalline hydroxides and oxyhydroxides, r²SCAN's were 14% (0.16 eV) off on average, mostly too small, which passes our bar of 25%. LAK's and HSE06's were 12% off. In amorphous InGaZnO₄, ZnGa₂O₄ and ZnAl₂O₄, seven separations of O 1s from a metal's line, less the same in that metal's own oxide, were 92% (0.23 eV) off in r²SCAN, which misses that bar, though the sources themselves scatter by 0.1 to 0.3 eV. The shifts of metal–metal bonds in GaSe and InSe had the right sign and were 33% too small, but are too few for a test. No shift at a vacancy or a hydride was checked.", "series": "XPS shifts: perfect cells of amorphous In–Ga–Zn oxide (In:Ga:Zn = 4:2:3)", "cell": {"name": "cell 6", "atoms": "In32 Ga16 Zn24 O96", "side_Å": 13.03, "film's_density_g/cm³": 6.04}, "atoms": [{"line": "In 3d of atom 16", "neighbours": "O at 2.13, 2.14, 2.15, 2.24, 2.25 and 2.41 Å; nearest metal Ga at 3.04 Å", "initial-state_shift_in_r²SCAN_eV": 0.3, "shift_with_the_hole_eV": {"r²SCAN": 0.31, "LAK": 0.34, "HSE06": 0.3}}, {"line": "In 3d of atom 28", "neighbours": "O at 2.05, 2.12, 2.15, 2.17 and 2.25 Å; nearest metal Zn at 3.12 Å", "initial-state_shift_in_r²SCAN_eV": 0.18, "shift_with_the_hole_eV": {"r²SCAN": 0.17, "LAK": 0.14, "HSE06": 0.18}}, {"line": "Ga 2p of atom 35", "neighbours": "O at 1.80, 1.83, 1.87 and 1.91 Å; nearest metal In at 2.93 Å", "initial-state_shift_in_r²SCAN_eV": 0.13, "shift_with_the_hole_eV": {"r²SCAN": 0.11, "LAK": 0.11, "HSE06": 0.1}}, {"line": "Ga 2p of atom 36", "neighbours": "O at 1.82, 1.84, 1.86 and 1.89 Å; nearest metal Ga at 2.94 Å", "initial-state_shift_in_r²SCAN_eV": 0.1, "shift_with_the_hole_eV": {"r²SCAN": 0.12, "LAK": 0.12, "HSE06": 0.13}}, {"line": "Zn 2p of atom 61", "neighbours": "O at 1.89, 1.96, 1.99 and 2.03 Å; nearest metal Zn at 2.94 Å", "initial-state_shift_in_r²SCAN_eV": -0.29, "shift_with_the_hole_eV": {"r²SCAN": -0.29, "LAK": -0.3, "HSE06": -0.31}}, {"line": "Zn 2p of atom 68", "neighbours": "O at 1.87, 1.96, 1.99 and 2.13 Å; nearest metal Zn at 3.12 Å", "initial-state_shift_in_r²SCAN_eV": 0.23, "shift_with_the_hole_eV": {"r²SCAN": 0.24, "LAK": 0.25, "HSE06": 0.26}}, {"line": "O 1s of atom 77", "neighbours_(and_how_many_O_each_metal_has)": "In at 2.06 Å (5 O), In at 2.17 Å (6 O), Zn at 2.17 Å (5 O), In at 2.18 Å (6 O)", "initial-state_shift_in_r²SCAN_eV": 0.03, "shift_with_the_hole_eV": {"r²SCAN": -0.14, "LAK": -0.15, "HSE06": -0.13}}, {"line": "O 1s of atom 80", "neighbours_(and_how_many_O_each_metal_has)": "Ga at 1.87 Å (4 O), In at 2.13 Å (6 O), In at 2.16 Å (5 O)", "initial-state_shift_in_r²SCAN_eV": -0.01, "shift_with_the_hole_eV": {"r²SCAN": -0.01, "LAK": 0.02, "HSE06": 0.01}}, {"line": "O 1s of atom 92", "neighbours_(and_how_many_O_each_metal_has)": "Ga at 1.91 Å (5 O), Ga at 2.13 Å (5 O), Ga at 2.23 Å (5 O), In at 2.25 Å (5 O)", "initial-state_shift_in_r²SCAN_eV": 0.32, "shift_with_the_hole_eV": {"r²SCAN": 0.22, "LAK": 0.22, "HSE06": 0.24}}, {"line": "O 1s of atom 97", "neighbours_(and_how_many_O_each_metal_has)": "Ga at 1.83 Å (4 O), Zn at 1.96 Å (4 O), In at 2.10 Å (5 O)", "initial-state_shift_in_r²SCAN_eV": 0.14, "shift_with_the_hole_eV": {"r²SCAN": 0.18, "LAK": 0.18, "HSE06": 0.18}}, {"line": "O 1s of atom 141", "neighbours_(and_how_many_O_each_metal_has)": "Zn at 1.87 Å (4 O), In at 2.04 Å (5 O), In at 2.12 Å (5 O)", "initial-state_shift_in_r²SCAN_eV": -0.35, "shift_with_the_hole_eV": {"r²SCAN": -0.36, "LAK": -0.36, "HSE06": -0.38}}, {"line": "O 1s of atom 150", "neighbours_(and_how_many_O_each_metal_has)": "Ga at 1.80 Å (4 O), Zn at 2.08 Å (4 O), In at 2.12 Å (5 O)", "initial-state_shift_in_r²SCAN_eV": 0.25, "shift_with_the_hole_eV": {"r²SCAN": 0.24, "LAK": 0.26, "HSE06": 0.24}}, {"line": "O 1s of atom 151", "neighbours_(and_how_many_O_each_metal_has)": "Ga at 1.86 Å (4 O), Ga at 1.88 Å (5 O), Zn at 2.04 Å (5 O), Ga at 2.31 Å (5 O)", "initial-state_shift_in_r²SCAN_eV": 0.23, "shift_with_the_hole_eV": {"r²SCAN": 0.41, "LAK": 0.4, "HSE06": 0.41}}, {"line": "O 1s of atom 160", "neighbours_(and_how_many_O_each_metal_has)": "Ga at 1.82 Å (4 O), In at 2.06 Å (5 O), Zn at 2.11 Å (5 O)", "initial-state_shift_in_r²SCAN_eV": -0.46, "shift_with_the_hole_eV": {"r²SCAN": -0.41, "LAK": -0.42, "HSE06": -0.43}}], "initial-state_shifts_of_all_its_atoms_in_r²SCAN_eV": {"In": {"atoms": 32, "standard_deviation": 0.24, "least": -0.58, "most": 0.37, "mean_by_neighbours,_where_three_or_more_have_them": {"the 3 with 4 O": 0.23, "the 19 with 5 O": 0.02, "the 10 with 6 O": -0.11}}, "Ga": {"atoms": 16, "standard_deviation": 0.19, "least": -0.44, "most": 0.27, "mean_by_neighbours,_where_three_or_more_have_them": {"the 10 with 4 O": 0.04, "the 6 with 5 O": -0.07}}, "Zn": {"atoms": 24, "standard_deviation": 0.27, "least": -0.74, "most": 0.52, "mean_by_neighbours,_where_three_or_more_have_them": {"the 18 with 4 O": 0.04, "the 6 with 5 O": -0.13}}, "O": {"atoms": 96, "standard_deviation": 0.34, "least": -0.94, "most": 0.78, "mean_by_neighbours,_where_three_or_more_have_them": {"the 11 with In2Ga": -0.09, "the 11 with In2GaZn": 0.13, "the 7 with In2Zn": -0.29, "the 9 with In2Zn2": 0.15, "the 6 with In3": -0.11, "the 7 with In3Zn": 0.25, "the 3 with In4": -0.23, "the 4 with InGa2": 0.03, "the 14 with InGaZn": -0.03, "the 5 with InGaZn2": 0.02, "the 7 with InZn3": -0.06}}}, "mean_binding_energy_of_O_1s_less_a_metal_line's,_less_the_same_in_its_crystalline_oxide_eV": {"In 3d, against In₂O₃": {"r²SCAN": 0.11, "LAK": 0.1, "HSE06": 0.07}, "Ga 2p, against β-Ga₂O₃": {"r²SCAN": -0.28, "LAK": -0.24, "HSE06": -0.29}, "Zn 2p, against ZnO": {"r²SCAN": -0.25, "LAK": -0.21, "HSE06": -0.2}}, "mean_seconds_for_one_hole_on_16_vCPUs,_with_the_last_two_starting_from_r²SCAN's_orbitals": {"the start in PBEsol": 266, "r²SCAN": 413, "LAK": 524, "HSE06": 2765}, "run_times": ["r²SCAN ground state, with core levels and field gradients, in VASP (168 atoms): 496 s on 16 vCPUs (AMD EPYC).", "single points with a core hole in r²SCAN, then LAK, then HSE06, in VASP, 14 runs (168 atoms): 3,125 to 5,038 s each on 16 vCPUs (AMD EPYC, Intel Xeon).", "LAK ground state, with core levels and field gradients, in VASP (168 atoms): 709 s on 16 vCPUs (Intel Xeon).", "HSE06 ground state, with core levels and field gradients, in VASP (168 atoms): 2,699 s on 16 vCPUs (Intel Xeon)."]}